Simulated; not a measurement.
{"formula": "MgRh2O4", "space_group": "Pnma", "property": "spin–orbit splittings at the band edges", "method": {"name": "r²SCAN with spin–orbit coupling", "program": "dft", "known_error": "In our tests on 11 semiconductors with no atom heavier than tellurium, r²SCAN's split-off energies were typically 5% under the measured ones (in Carrier and Wei, arXiv:cond-mat/0403409), while its gaps are usually too narrow, and its spin splittings have had only one test against measurement (Sakano et al., arXiv:1205.3005)."}, "notes": ["The bands, and so the gap, were made self-consistent with spin–orbit coupling, with no atom moved.", "The crystal has an inversion, which with time reversal keeps every level twofold, so no band's spins are split.", "Coordinates of k are in the reciprocal axes of the conventional cell.", "The remaining notes are on the crystal's structure and ground state.", "In our tests on compounds of Rh, Ir, Pd, Pt or Au with oxygen or a halogen, the gap in r²SCAN was typically 30 to 50% narrower than HSE06's, which may itself be too wide."], "structure": {"cell": {"a": 9.072, "b": 2.975, "c": 10.435}, "sites": [["Mg", "4c", 0.236, 0.25, 0.156], ["Rh", "4c", 0.0439, 0.25, 0.3782], ["Rh", "4c", 0.103, 0.25, 0.9017], ["O", "4c", 0.1027, 0.25, 0.5695], ["O", "4c", 0.3143, 0.25, 0.8213], ["O", "4c", 0.3856, 0.25, 0.5479], ["O", "4c", 0.4204, 0.25, 0.2797]], "relaxed_in": "r²SCAN", "starting_structure": "a guess, made by putting other elements into another crystal's structure, and relaxing or resizing it with learned potentials"}, "values": {"r²SCAN_gap_without_the_coupling_eV": 1.54, "r²SCAN_gap_with_the_coupling_eV": 1.54, "valence_top_at": "near k = (0.42, 0, 0.25)", "conduction_bottom_at": "Γ", "valence_spin_splitting_meV": 0, "valence_spin_splitting_coefficient_α_eV_Å": 0, "conduction_spin_splitting_meV": 0, "conduction_spin_splitting_coefficient_α_eV_Å": 0}, "ground_state": {"method": "r²SCAN", "program": "dft", "energy_above_hull_meV_per_atom": 59, "magnetic_order": "none"}, "notes_on_the_results": {"notes": ["Without the coupling, neither edge is a threefold level that lies clear of the other bands, so no split-off energy is given.", "The remaining notes are on the crystal's structure and ground state.", "The crystal lies 59 meV per atom above another structure of this formula, a measured one (COD 1539065) in space group Fd-3m."]}, "run_times": {"this_property": ["r²SCAN+SOC single point with band energies (28 atoms, 40 k-points, with a search for the band edges over many further k-points): 24 s on 16 vCPUs (Intel Xeon)."]}}